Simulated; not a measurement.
{"formula": "SrCeAsP", "space_group": "R3m", "property": "electric field gradients and quadrupole couplings", "method": {"name": "r²SCAN+rVV10", "program": "dft", "known_error": "In our tests on 74 crystals, 83 quadrupole couplings of various elements lay typically 10% from the measured ones, and within 25% four times in five, though small ones can be far off."}, "notes": ["The gradients are for atoms at rest. Vzz is the tensor's principal value of largest size. A coupling is the size of eQVzz/h, for the isotope's tabulated quadrupole moment Q (Stone, IAEA, INDC(NDS)-0833, 2021).", "Spin–orbit coupling is left out, which can move the gradients at and beside Ce. In our tests it moved some heavy elements' by next to nothing, and Bi's in Bi₂Se₃ by over half.", "The remaining notes are on the crystal's structure and ground state.", "r²SCAN leaves the 4f electron of trivalent Ce at the Fermi level, which can make an insulator a metal. A partly filled 4f shell has several states in r²SCAN, and a calculation can end in one that is up to 0.1 eV per atom above the lowest."], "caution": "The crystal's structure or ground state is in some doubt; see the notes after the results.", "values": {"sites": {"Sr": {"Vzz_1e21_V_per_m2": -2.03, "asymmetry": 0.0, "isotope": "87Sr", "quadrupole_coupling_size_MHz": 15.0, "highest_NQR_line_MHz": 2.49}, "Ce": {"Vzz_1e21_V_per_m2": null}, "As": {"Vzz_1e21_V_per_m2": 1.5, "asymmetry": 0.0, "Vzz_axis": "along c", "isotope": "75As", "quadrupole_coupling_size_MHz": 11.3, "highest_NQR_line_MHz": 5.63}, "P": {"Vzz_1e21_V_per_m2": 0.75, "asymmetry": 0.0}}}, "structure": {"cell": {"a": 4.253, "c": 20.973}, "sites": [["Sr", "3a", 0, 0, 0], ["Ce", "3a", 0, 0, 0.4961], ["As", "3a", 0, 0, 0.2387], ["P", "3a", 0, 0, 0.759]], "relaxed_in": "r²SCAN+rVV10", "starting_structure": "a calculated one from the Alexandria database"}, "ground_state": {"method": "r²SCAN+rVV10", "program": "dft", "energy_above_hull_meV_per_atom": 7, "magnetic_order": "none"}, "notes_on_the_results": {"notes": ["In 10²¹ V/m², Vzz comes out as +5.4 (asymmetry 0.00) at Ce. That isn't given as a value, since the f shell may be partly filled, and this calculation can't be relied on for which of its orbitals are filled.", "By Löwdin's projections, As's p orbital along the axis of Vzz holds 1.28 electrons, and the two across it 1.29 each on average. These counts move charge from anions to cations, so they compare only between sites with like neighbours, and to about 0.03 electron. In our tests an imbalance of under 0.2 electron followed the gradient poorly.", "The remaining notes are on the crystal's structure and ground state.", "At its size, the gap in r²SCAN+rVV10 is typically 20 to 40% too narrow, by our tests, and can be under half the real one.", "Its Ce comes out tetravalent, with no moment, which is doubtful in a compound without N, O, F or Cl: in our tests Ce was trivalent in all 30 such compounds that had a gap and a measured structure, though most of their formulas ask for that. So the real crystal, if it exists, may have moments on Ce, and then a narrower gap or none, whatever the method's usual error."]}, "run_times": {"this_property": ["r²SCAN+rVV10 single point with electric field gradients (4 atoms, 392 k-points): 20 s on 4 vCPUs (AMD EPYC).", "r²SCAN+rVV10 single point (4 atoms, 392 k-points): 62 s on 4 vCPUs (Intel Xeon).", "Together these used 5.5 vCPU-minutes."]}}